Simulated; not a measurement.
{"formula": "Rh2PdSn4", "space_group": "R-3m", "property": "relaxed structure and formation energy", "method": {"name": "r²SCAN", "program": "dft", "known_error": "On alloys and other crystals with few anions or none in our tests, it missed measured formation enthalpies by 0.05 eV per atom and volumes by 1.5% on average. Its competing phases and elements may have used any of our builds. Put on one zero, their energies agreed within 0.13 meV per atom in nine of ten, but about one magnetic run in fifty ended in another state."}, "notes": ["A learned potential took the relaxation's first steps, and DFT finished it. No distortion of lower symmetry was looked for, except any that an order of spins or orbitals brings, so the crystal may be unstable against one.", "The values with spin–orbit coupling rest on a further run, with no atom moved. All the others leave it out.", "The hull is built from a list of measured and predicted phases of these elements, in the same method. Most of those were relaxed by a learned potential and then loosely by DFT, which in a few left the potential's cell as it was.", "In our tests the cohesive energies of 22 transition metals missed by 0.4 eV per atom on average, and a compound carries its elements' errors in proportion.", "The states at the Fermi level are averaged over about 0.1 eV.", "A label such as Sn1 counts that element's sites, in the structure's order.", "The formation energy is relative to fcc Rh, fcc Pd (ferromagnetic in r²SCAN, unlike the real metal; the moments lower that metal by about 10 meV per Pd atom) and grey Sn.", "Our list of phases has no other structure of this formula, so none was compared.", "r²SCAN puts grey tin, the reference for Sn, about 0.1 eV per atom too far below white tin, the metal (against the real difference in Mehl et al., arXiv:2010.07168). So a metal's formation energy can be about 0.1 eV too high for each Sn atom, as our fit to measured intermetallics also finds, with a wide scatter. That changes its energy above the hull only where elemental Sn is a competing phase."], "structure": {"cell": {"a": 4.164, "c": 28.471}, "sites": [["Rh", "6c", 0, 0, 0.0976], ["Pd", "3a", 0, 0, 0], ["Sn", "6c", 0, 0, 0.1982], ["Sn", "6c", 0, 0, 0.3824]], "relaxed_in": "r²SCAN", "before_relaxation": {"source": "a calculated one from the Alexandria database", "space_group": "R-3m", "cell": {"a": 4.197, "c": 28.757}, "sites": [["Rh", "6c", 0, 0, 0.0975], ["Pd", "3a", 0, 0, 0], ["Sn", "6c", 0, 0, 0.1985], ["Sn", "6c", 0, 0, 0.382]]}}, "values": {"formation_energy_eV_per_atom": -0.423, "energy_above_hull_meV_per_atom": 44, "cohesive_energy_eV_per_atom": 4.43, "band_gap_eV": 0.0, "states_at_fermi_level_per_eV_per_atom": 0.38, "unenhanced_sommerfeld_coefficient_mJ_per_K2_per_mol_of_atoms": 0.9, "density_g_per_cm3": 9.17, "volume_Å3_per_atom": 20.35, "magnetic_order": "none", "formation_energy_with_spin_orbit_eV_per_atom": -0.418, "band_gap_with_spin_orbit_eV": 0.0, "states_at_fermi_level_with_spin_orbit_per_eV_per_atom": 0.38, "dimensions_of_bonding": 3, "is_polar": false, "nearest_neighbours_Å": {"Rh–Sn": 2.63, "Pd–Sn": 2.78}, "neighbours": {"Rh": "7 Sn (3 at 2.63, 3 at 2.77 and 1 at 2.86 Å) and 1 Pd at 2.78 Å", "Pd": "6 Sn at 2.78 Å and 2 Rh at 2.78 Å", "Sn1": "4 Rh (3 at 2.63 and 1 at 2.86 Å) and 6 Sn (3 at 3.00 and 3 at 3.43 Å)", "Sn2": "3 Rh at 2.77 Å, 3 Pd at 2.78 Å and 3 Sn at 3.43 Å"}, "lowest_mixture_of_other_formulas": [{"formula": "RhPdSn2", "space_group": "Pmc2_1", "share_of_atoms": 0.571, "formation_energy_eV_per_atom": -0.511, "structure_is_by_analogy": true}, {"formula": "RhSn2", "space_group": "Fm-3m", "share_of_atoms": 0.429, "formation_energy_eV_per_atom": -0.407, "structure_is_by_analogy": true}], "energy_above_that_mixture_meV_per_atom": 44}, "notes_on_the_results": {"notes": ["No lower state came from starting with parallel or opposed spins."]}, "run_times": {"relaxation_and_ground_state": ["The learned potential PET-MAD, first guess at the structure, which DFT may not use (7 atoms): 12 s on 4 vCPUs (AMD EPYC).", "r²SCAN single point, 8 runs (7 atoms): from 9 s (392 k-points, light settings) to 21 s (338 k-points, spin-polarised, light settings) on 4 vCPUs, summing to 2.0 min.", "r²SCAN single point, 4 runs (14 atoms, spin-polarised, light settings): from 9 s (169 k-points) to 19 s (196 k-points) on 16 vCPUs (AMD EPYC), summing to 57 s.", "r²SCAN relaxation (7 atoms, 338 k-points, 5 steps): 25 s on 4 vCPUs (Intel Xeon).", "r²SCAN single point with band energies (7 atoms, 392 k-points, bands at 180 k-points): 32 s on 4 vCPUs (AMD EPYC).", "r²SCAN single point with density of states (7 atoms, 121 k-points, 968-point k-mesh for the density of states): 16 s on 4 vCPUs (AMD EPYC).", "r²SCAN+SOC single point with density of states (7 atoms, 121 k-points, 968-point k-mesh for the density of states): 17 s on 16 vCPUs (AMD EPYC).", "Together these used 33 vCPU-minutes."]}}